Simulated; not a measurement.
{"formula": "Ca2MgSb2", "space_group": "Cmc2_1", "property": "electronic permittivity and Born charges", "method": {"name": "HSE06 perturbation theory, with the ions held, on the structure from r²SCAN+rVV10", "program": "dft", "known_error": "In our tests of HSE06 on 19 crystals without moments, the electronic permittivity was typically 2% from the measured one, and at worst 35% too low."}, "notes": ["The indices and the reflectance, at normal incidence, hold well below the gap and above the vibrations, and the polarisability is by Clausius and Mossotti's relation. A single permittivity is a mean over directions, and the single index and the reflectance follow from the mean electronic permittivity. The principal indices are listed lowest first, and the birefringence is their spread.", "Tensors have x along a and y in the plane of a and b, and a Born tensor is that of the atom at its site's listed position, with a row for each direction of the field. An element's sites are numbered in the structure's order.", "The structure's stability wasn't tested in HSE06.", "The values leave out spin–orbit coupling.", "The remaining notes are on the crystal's structure and ground state.", "Without spin–orbit coupling, a narrow gap in r²SCAN+rVV10 of a compound of Sb, Te, Hg or Tl can be too wide as well as too narrow.", "With spin–orbit coupling a gap in r²SCAN+rVV10 is usually too narrow, so it needn't be nearer the real one than the gap without."], "caution": "Some of these results are doubtful; see the notes after them.", "structure": {"cell": {"a": 4.631, "b": 17.309, "c": 7.39}, "sites": [["Ca", "4a", 0, 0.0254, 0], ["Ca", "4a", 0, 0.1987, 0.3209], ["Mg", "4a", 0, 0.4013, 0.1663], ["Sb", "4a", 0, 0.177, 0.767], ["Sb", "4a", 0, 0.4349, 0.7834]], "relaxed_in": "r²SCAN+rVV10", "starting_structure": "a calculated one from the Open Quantum Materials Database"}, "values": {"electronic_permittivity": 9.12, "refractive_index": 3.02, "principal_refractive_indices": [2.994, 3.025, 3.038], "birefringence": 0.043, "reflectance_below_the_gap": 0.252, "electronic_polarisability_Å3_per_formula_unit": 25.8, "electronic_permittivity_tensor": [[9.15, 0, 0], [0, 9.23, 0], [0, 0, 8.97]], "born_charges_e": [{"site": "Ca1", "mean": 2.03, "tensor": [[2.38, 0, 0], [0, 1.62, -0.21], [0, -0.11, 2.09]]}, {"site": "Ca2", "mean": 2.48, "tensor": [[2.46, 0, 0], [0, 2.93, -0.18], [0, -0.32, 2.04]]}, {"site": "Mg", "mean": 1.64, "tensor": [[1.8, 0, 0], [0, 1.49, -0.12], [0, 0.11, 1.62]]}, {"site": "Sb1", "mean": -3.07, "tensor": [[-3.22, 0, 0], [0, -3.25, -0.19], [0, -0.03, -2.73]]}, {"site": "Sb2", "mean": -3.08, "tensor": [[-3.42, 0, 0], [0, -2.78, 0.4], [0, 0.21, -3.02]]}]}, "ground_state": {"method": "r²SCAN+rVV10", "program": "dft", "energy_above_hull_meV_per_atom": 0, "magnetic_order": "none"}, "notes_on_the_results": {"notes": ["Where the gap without exact exchange is narrow or closed, as it is here, HSE06's electronic permittivity can be far off."]}, "run_times": {"this_property": ["HSE06 single point (10 atoms, 36 k-points): 26 s on 16 vCPUs (AMD EPYC).", "HSE06 DFPT permittivity and Born charges with their ground state (10 atoms, 36 k-points, 240-point k-mesh for the field's response in a reduced basis, 672-point k-mesh for the sum of the electric susceptibility, 12-point k-mesh for the exact exchange in that response): 37 min on 32 vCPUs (AMD EPYC).", "Together these used 20 vCPU-hours."]}}